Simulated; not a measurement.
{"formula": "Ba6P3Cl2", "space_group": "C2/m", "property": "band gap", "method": {"name": "HSE06, without phonons or spin–orbit coupling", "program": "dft", "known_error": "We have no test on such magnets, and in our tests on 44 magnetic insulators of 3d metals HSE06 missed the measured gap by 0.7 eV on average."}, "notes": ["Whether the gap is direct is judged in the zone of the magnetic cell, which is twice as large as the crystal's primitive cell and folds its bands.", "The remaining notes are on the crystal's structure and ground state.", "r²SCAN+rVV10 can choose the wrong magnetic order, or give one to a crystal that really has none."], "values": {"band_gap_eV": 0.84, "gap_type": "direct", "least_direct_gap_eV": 0.84}, "structure": {"cell": {"a": 8.066, "b": 13.969, "c": 7.911, "beta": 109.89}, "sites": [["Ba", "4i", 0.2557, 0, 0.7745], ["Ba", "8j", 0.2412, 0.1678, 0.2268], ["P", "2a", 0, 0, 0], ["P", "4g", 0, 0.3332, 0], ["Cl", "4h", 0, 0.1665, 0.5]], "relaxed_in": "r²SCAN+rVV10", "starting_structure": "a calculated one from the Alexandria database"}, "ground_state": {"method": "r²SCAN+rVV10", "program": "dft", "energy_above_hull_meV_per_atom": 16, "band_gap_eV": 0.56, "magnetic_order": "antiferromagnetic"}, "notes_on_the_results": {"notes": ["The remaining notes are on the crystal's structure and ground state.", "Each spin is spread over several atoms or lies between them. The spin density's absolute value adds up to 0.94 μB per formula unit, and the moments within atomic spheres, without their signs, to 0.10. The state that counts as parallel spins has a net moment of 1.00 μB per formula unit.", "Another opposed order of its spins, which wasn't relaxed, may lie as low, and would have somewhat different moments and bands."]}, "run_times": {"this_property": ["HSE06 single point with band energies (22 atoms, 12 k-points, bands at 4 k-points, spin-polarised): 3.1 min on 32 vCPUs (Intel Xeon)."]}}